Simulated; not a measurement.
{"formula": "Ca3Rh2Bi3", "space_group": "Cmcm", "property": "Bader charges", "method": {"name": "r²SCAN+rVV10, with Bader's analysis of the density", "program": "our DFT code", "known_error": "In our tests on over 100 crystals, our DFT code's and VASP's mean charges of an element differed by 0.01 e in the median, and by about 0.3 e at most, in perchlorates, where our DFT code's match a calculation with all the electrons."}, "notes": ["Sites are numbered by element in the order of the structure's list, and are given only where an element's atoms differ by 0.05 e or more.", "A Bader charge is not an oxidation state: in a salt it's usually smaller, and in an alloy it also counts how the atoms share the space.", "Our own script averages the atoms' charges, and gives any maximum of the density on a bond between two like atoms of a non-metal or metalloid to those atoms.", "Electrons between the atoms, as in an electride, count as an atom's unless the density has a maximum there.", "The values leave out spin–orbit coupling."], "values": {"mean_charges_e": {"Ca": 1.38, "Rh": -1.07, "Bi": -0.66}, "charges_of_unlike_sites_e": {"Bi1": -1.22, "Bi2": -0.39}, "mean_basin_volumes_Å3": {"Ca": 14.9, "Rh": 26.9, "Bi": 34.1}}, "structure": {"cell": {"a": 4.655, "b": 11.233, "c": 15.376}, "sites": [["Ca", "4c", 0, 0.1476, 0.25], ["Ca", "8f", 0, 0.4231, 0.1105], ["Rh", "8f", 0, 0.2926, 0.6037], ["Bi", "4c", 0, 0.8494, 0.25], ["Bi", "8f", 0, 0.1344, 0.0365]], "relaxed_in": "r²SCAN+rVV10", "starting_structure": "a calculated one from the Alexandria database"}, "ground_state": {"method": "r²SCAN+rVV10", "program": "our DFT code", "energy_above_hull_meV_per_atom": 40, "magnetic_order": "none"}, "run_times": {"this_property": ["Our DFT code, r²SCAN+rVV10 single point with Bader charges (16 atoms, 288 k-points): 26 s on 16 vCPUs (AMD EPYC)."]}}